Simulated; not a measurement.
{"formula": "Na2Mn3Br6Cl2", "space_group": "R-3m", "property": "effective masses", "method": {"name": "r²SCAN+U+rVV10 without spin–orbit coupling or phonons, as the bare bands' conductivity masses, averaged over each edge's carriers at 300 K", "program": "The DFT code and BoltzTraP2 26.3.1", "known_error": "We have no test on magnets, whose masses depend strongly on the functional and the U."}, "notes": ["A carrier's mass is the harmonic mean over directions.", "The distance to the next band is the least at one k-point, among the states within 0.1 eV of the edge.", "The moments are held in their order, which a real crystal may have lost at 300 K. Another order, even of nearly the same energy, can halve or double a heavy mass.", "Values are capped at 50 mₑ. A heavier mass is only rough, and the interpolation's noise can make it far too light.", "These masses can depend strongly on the U, and with the same U two codes differed by a quarter in one of our tests. Real carriers in such a crystal may hop as small polarons, which are left out.", "The remaining notes are on the crystal's structure and ground state.", "In our tests on five chlorides and bromides, the gap in r²SCAN with a U was up to 1.5 eV too narrow.", "r²SCAN+U+rVV10 can choose the wrong magnetic order, or give one to a crystal that really has none."], "caution": "The crystal's structure or ground state is in some doubt; see the notes after the results.", "values": {"electron_mass_mₑ": 2.8, "electron_masses_by_direction_mₑ": {"in the ab plane": 1.9, "along c": "over 50"}, "electron_density_of_states_mass_mₑ": 5.4, "effective_density_of_conduction_states_at_300_K_per_cm3": 3.2e+20, "distance_to_the_next_conduction_band_of_its_spin_eV": 0.0, "hole_mass_mₑ": 2.3, "hole_masses_by_direction_mₑ": {"in the ab plane": 1.5, "along c": "over 50"}, "hole_density_of_states_mass_mₑ": 2.7, "effective_density_of_valence_states_at_300_K_per_cm3": 1.1e+20, "distance_to_the_next_valence_band_of_its_spin_eV": 0.04}, "structure": {"cell": {"a": 7.677, "c": 20.893}, "sites": [["Na", "6c", 0, 0, 0.3363], ["Mn", "9d", 0.5, 0, 0.5], ["Br", "18h", 0.1635, 0.8365, 0.2407], ["Cl", "6c", 0, 0, 0.103]], "relaxed_in": "r²SCAN+U+rVV10 (U = 1.7 eV on Mn)", "starting_structure": "a calculated one, made by putting other elements into a structure from the Materials Project or the Crystallography Open Database and relaxing it with the learned potential PET-OMat"}, "ground_state": {"method": "r²SCAN+U+rVV10", "program": "dft", "energy_above_hull_meV_per_atom": 30, "magnetic_order": "antiferromagnetic", "kind_of_order_is_decided_in_this_method": false}, "notes_on_the_results": {"notes": ["Electrons: 1.90 mₑ in the ab plane and 500 along c, with a harmonic mean of 2.84. Their density-of-states mass, with all bands and valleys, is 5.41 mₑ. Two bands of one spin meet at the edge, to within 5 meV.", "Holes: 1.52 mₑ in the ab plane and over 2200 along c, with a harmonic mean of 2.28. Their density-of-states mass, with all bands and valleys, is 2.65 mₑ. At the edge's own wavevector, the next band of its spin lies 0.09 eV lower. Among the states within 0.1 eV of the edge, that vertical distance falls to about 0.04 eV.", "The magnetic cell is twice as large as the crystal's primitive cell. That folds the bands, so the next band can be the same one, brought from another wavevector.", "The remaining notes are on the crystal's structure and ground state.", "The magnetic order is undecided, since the lowest states are too close to rank with confidence.", "The gap depends on the order: in r²SCAN+U+rVV10 and on the same k-points, another state, with a net moment of 15.0 μB per formula unit, has a gap that is 0.09 eV narrower."]}, "run_times": {"this_property": ["r²SCAN+U+rVV10 single point with band energies, 8 runs (26 atoms, 64 k-points, spin-polarised): from 19 s (bands at 1 k-point) to 2.8 min (bands at 160 k-points) on 16 vCPUs (Intel Xeon), summing to 14 min.", "BoltzTraP2, band interpolation and Boltzmann transport (26 atoms, 18 bands, 343 irreducible k-points): 5 s on 4 vCPUs (AMD EPYC).", "Together these used 3.7 vCPU-hours."]}}